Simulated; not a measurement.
{"formula": "Mg2Sn2As3P", "space_group": "C2", "property": "point defect", "of": {"defect": "Li on Mg's site"}, "method": {"name": "DD-RSH-CAM supercell at one k-point, with the atoms held where r²SCAN+rVV10 left them after a search in PBEsol, and corrected for its size", "program": "VASP 6.6.1, with our DFT code for the band gap and the permittivities, and pydefect 0.10.1 for the correction", "known_error": "Four deep acceptors' levels were 0.4 to 1.2 eV deeper than measured."}, "notes": ["Charges from +1 to −1 were calculated, in a supercell of 48 atoms whose images lie 11.2 Å apart. There, at one mean-value k-point, away from Γ, VASP relaxed ten defect structures with PBEsol, and then, with r²SCAN+rVV10, the best at each charge that the defect held. A relaxation stops, often at its first step in the second functional, once it is predicted to gain under 4 meV more in the first or 8 meV in the second, and that gain is counted. One that runs out of steps may have up to 50 meV left. The size correction (after Kumagai and Oba) uses a static permittivity of 11.3 to 12.2 by axis.", "Only the nearest neighbours are listed, so longer bonds may be left out.", "A shallow level's depth isn't the hybrid's own, since the model takes its mass and permittivity from the study in r²SCAN.", "The remaining notes are on the crystal's structure and ground state.", "The gap in r²SCAN+rVV10 is typically 20 to 30% too narrow, by our tests."], "caution": "Some of these results are doubtful; see the notes after them.", "values": {"host_band_gap_eV": 1.64, "stable_charges": [0, -1], "transition_levels": [{"charges": "0/-1", "above_valence_band_eV": 0.04, "below_conduction_band_eV": 1.6, "kind": "shallow acceptor"}]}, "structure": {"cell": {"a": 13.186, "b": 6.044, "c": 6.004, "beta": 116.86}, "sites": [["Mg", "4c", 0.121, 0, 0.8629], ["Sn", "4c", 0.1242, 0.5105, 0.3777], ["As", "2a", 0, 0.2578, 0], ["As", "4c", 0.2502, 0.2579, 0.7533], ["P", "2b", 0, 0.7493, 0.5]], "relaxed_in": "r²SCAN+rVV10", "starting_structure": "a calculated one from the Open Quantum Materials Database"}, "ground_state": {"method": "r²SCAN+rVV10", "program": "our DFT code", "energy_above_hull_meV_per_atom": 2, "magnetic_order": "none"}, "notes_on_the_results": {"notes": ["VASP then ran DD-RSH-CAM on two of the defect's structures and on the perfect cell, with the atoms held. Those are the states that were stable in r²SCAN or might become so, and the hybrid hasn't tested any other charge. The valence-band top is the perfect cell's highest level, moved by r²SCAN's step from its k-point to the true top, and the gap of 1.6 eV is DD-RSH-CAM's by our DFT code. These values leave out spin–orbit coupling, which narrows the ground state's gap by 0.05 eV. DD-RSH-CAM's share of exact exchange falls from 100% at short range to 11% at long range, which is the inverse of the crystal's electronic permittivity, and is half way between at 0.4 Å.", "As the Fermi level rises through the gap, the defect's charge goes from 0 to −1. (0/−1) is shallow: no deeper state of its hole was found, and a hydrogen-like model with a calculated band mass of 0.42 free-electron masses binds it by roughly 0.042 eV. No positive state was found to be stable in the gap.", "Counting from the valence-band top, the study from r²SCAN+rVV10's energies, in HSE06's gap of 1.5 eV, has (0/−1) shallow, about 0.042 eV from the valence-band top by a hydrogen-like model.", "At a charge of −1, it has 1 P at 2.44 Å and 3 As at 2.51 Å, where Mg had 1 P at 2.54 Å and 3 As at 2.61 Å.", "In DD-RSH-CAM some of the charge is in a band at a charge of 0, so that state is left out.", "These further numbers aren't settled. A state at a charge of 0 isn't counted, since some of the charge is in a band. If it is counted, then by DD-RSH-CAM's own states, at 0 and −1, (0/−1) lies 0.33 eV above the valence-band top. The energy of so spread a hole depends on the cell. At its one k-point, the perfect crystal's highest filled level lies 0.10 eV below the valence-band top, and the hole gains up to 0.19 eV by exchange with itself."]}, "run_times": {"this_property": ["Our DFT code, r²SCAN DFPT permittivity and Born charges with their ground state (8 atoms, 120 k-points, 8×8×8 k-mesh for the density and further k-points of its own for the field's response): 5.4 min on 16 vCPUs (Intel Xeon).", "Our DFT code, RPA@r²SCAN dielectric matrix at one q-point with its ground state (8 atoms, 4 k-points, 890 empty bands, 150 eV screening cutoff): 21 s on 16 vCPUs (AMD EPYC).", "Our DFT code, DD-RSH-CAM single point (8 atoms, 75 k-points): 1.8 min on 16 vCPUs (AMD EPYC).", "Our DFT code, DD-RSH-CAM's screened stand-in single point with band energies (8 atoms, 75 k-points, bands at 3 k-points): 2.5 min on 16 vCPUs (AMD EPYC).", "Our DFT code, r²SCAN single point, 2 runs (8 atoms): 10 s (50 k-points) and 17 s (200 k-points) on 4 vCPUs (AMD EPYC).", "Our DFT code, r²SCAN single point with band energies, 3 runs (8 atoms): from 8 s (50 k-points, bands at 5 k-points) to 20 s (50 k-points, bands at 106 k-points) on 4 vCPUs (AMD EPYC), summing to 47 s.", "Our DFT code, HSE06 single point with band energies (8 atoms, 75 k-points, bands at 3 k-points): 2.0 min on 16 vCPUs (AMD EPYC).", "Our DFT code, r²SCAN DFPT Γ-point phonons, permittivity and Born charges with their ground state (8 atoms, 120 k-points, 8×8×8 k-mesh for the density and further k-points of its own for the field's response): 2.8 min on 16 vCPUs (AMD EPYC).", "pydefect, finite-size charge corrections, 10 runs: 2 to 3 s each on 4 vCPUs (AMD EPYC), summing to 29 s.", "Its runs, timed or not, include those on the perfect crystal, and the semilocal search for the defect's structures."]}}